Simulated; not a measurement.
{"material": "amorphous Si₈₃Zr₁₂La₅ oxide", "family": "silicate glasses and oxynitrides", "design": {"base": "Si", "second": "La", "second_percent": 5, "third": "Zr", "third_percent": 12, "fourth": null, "fourth_percent": 0, "nitrogen": 0}, "nominal_atomic_percent": {"La": 1.68, "O": 66.39, "Si": 27.9, "Zr": 4.03}, "method": "One cell of this glass, which learned potentials quenched from the melt and DFT then relaxed. One cell's values scatter about the glass's. Springs kept the hot anions from pairing. So fast a quench leaves more disorder than a real glass has, and the composition may really crystallise or unmix. VASP then calculated the cells in r²SCAN+rVV10 at one k-point, without spin. A cell counts as relaxed if no force is over 0.15 eV/Å. A learned potential proposes how the ions follow a strain or a field, and directions in which it slides are pinned. That can leave one cell's modulus a fifth too high. The moduli are Voigt's averages, an upper bound. Neighbours are counted within 1.32 times the cation's usual distance to its three nearest anions, and their means are over the cations. The mean bond length averages each kind of bond's median. The formation energy is from the elements' crystals and molecules, whose runs had their own cutoff and k-meshes, with no correction. The electrons' responses are plain r²SCAN's. The spectrum is of independent electrons on a finer mesh, with the empty bands raised by HSE06's shift. Tauc's line is fitted where α is 30,000 to 200,000 per cm, and no gap is given where it ends well below the cells' lowest transitions. The index is at 633 nm, from ε∞ in a finite field, with that spectrum's dispersion.", "check_against_measurements": {"summary": "Against measurements on dense films and bulk glasses of oxides and oxynitrides, this method's mean error, and its root-mean-square error in a change, were: density 1% low and 5% (45 cases); Young's modulus 18% low and 21% (29 cases); index 1% high and 3% (34 cases); dielectric constant κ 3% low and 37% (76 cases); Tauc gap 13% low and 23% (31 cases, and 1 with no value). Over amorphous materials of all sorts, they were 1% high and 2% for 50 bond lengths, and 1% high and 13% for 53 coordination numbers. No formation energy or thermal conductivity was compared.", "properties": {"density": {"bar": "met", "least_change_taken_as_resolved": "12%"}, "Young's modulus": {"bar": "missed, with an error in a change of 21% (23% among films), against a bar of 11% and 64% for predicting no change", "least_change_taken_as_resolved": "26%"}, "refractive index": {"bar": "missed, with an error in a change of 4.1% among films, against a bar of 3.5% and 19% for predicting no change", "least_change_taken_as_resolved": "7%"}, "dielectric constant κ": {"bar": "missed, with an error in a change of 37% (45% among films), against a bar of 15% and 90% for predicting no change", "least_change_taken_as_resolved": "45%"}, "Tauc gap": {"bar": "missed, with an error in a change of 23%, against a bar of 9% and 39% for predicting no change", "least_change_taken_as_resolved": "26%"}, "mean bond length": {"bar": "missed, with an error in a change of 2.7% among films, against a bar of 2% and 22% for predicting no change", "least_change_taken_as_resolved": "4%"}, "mean coordination number": {"bar": "missed, with an error in a change of 13% (15% among films), against a bar of 10% and 69% for predicting no change", "least_change_taken_as_resolved": "17%"}}}, "atoms_in_the_cell": {"La": 2, "O": 67, "Si": 28, "Zr": 4}, "density_g_per_cm3": 2.852, "youngs_modulus_gpa": 65.558, "mean_coordination": 4.265, "mean_bond_length_angstrom": 1.765, "formation_energy_ev_per_atom": -3.058, "static_dielectric_constant": 7.072, "refractive_index": 1.586, "tauc_gap_ev": 5.786, "bulk_modulus_gpa": 49.645, "shear_modulus_gpa": 25.61, "electronic_dielectric_constant": 2.478, "hse06_gap_between_levels_at_gamma_ev": 5.851, "failures": [], "structure_from_the_learned_potential": {"cubic_cell_side_angstrom": 11.326, "positions_angstrom": {"La": [[7.142, 3.774, 1.044], [11.206, 4.809, 9.73]], "O": [[7.323, 9.97, 1.314], [2.704, 4.299, 5.673], [5.522, 8.087, 1.748], [2.027, 10.563, 6.073], [9.395, 10.03, 3.461], [3.789, 6.926, 3.489], [8.358, 6.713, 7.635], [2.919, 4.247, 1.864], [10.584, 7.81, 4.207], [3.449, 6.57, 0.975], [5.644, 3.871, 10.104], [10.775, 2.217, 9.656], [7.947, 7.415, 0.614], [9.801, 3.253, 4.207], [10.74, 7.451, 6.791], [7.564, 10.747, 9.629], [9.58, 3.382, 0.275], [3.173, 3.811, 8.163], [7.983, 4.443, 9.225], [0.878, 5.022, 7.728], [7.43, 3.956, 3.363], [2.041, 8.861, 2.991], [4.38, 6.958, 9.855], [5.266, 2.892, 1.573], [1.27, 6.485, 2.83], [2.68, 4.755, 10.527], [9.074, 9.045, 8.226], [1.385, 11.123, 1.961], [0.366, 0.975, 7.388], [9.287, 1.927, 7.511], [7.964, 7.833, 3.34], [6.034, 6.553, 5.352], [8.261, 4.319, 6.713], [5.779, 5.651, 2.229], [3.974, 2.925, 3.896], [2.961, 0.866, 7.87], [8.653, 8.654, 5.721], [5.494, 0.661, 8.486], [9.919, 6.57, 10.246], [6.174, 8.709, 10.62], [2.549, 0.414, 10.96], [3.446, 10.799, 3.859], [0.851, 5.556, 0.62], [3.799, 9.578, 10.016], [7.181, 1.888, 10.231], [3.304, 6.181, 7.411], [3.91, 8.708, 5.528], [2.103, 1.785, 5.544], [6.784, 2.64, 7.802], [11.301, 5.385, 5.075], [3.718, 10.158, 1.313], [8.848, 5.712, 4.66], [9.451, 9.207, 10.803], [5.295, 0.171, 11.0], [2.956, 1.718, 1.833], [0.607, 2.026, 0.605], [8.173, 1.552, 2.791], [9.705, 0.676, 0.484], [7.752, 2.098, 5.355], [10.525, 7.533, 1.266], [10.074, 11.184, 9.097], [5.368, 8.572, 8.082], [10.34, 5.214, 2.561], [4.542, 2.321, 6.373], [4.653, 11.087, 6.181], [5.992, 5.567, 7.887], [1.645, 7.357, 5.198]], "Si": [[2.505, 5.274, 0.7], [2.256, 7.435, 3.685], [6.876, 3.21, 9.307], [2.368, 4.813, 7.18], [9.141, 8.58, 4.153], [4.616, 6.782, 2.078], [1.814, 1.024, 0.965], [9.466, 7.641, 0.007], [8.279, 2.697, 3.939], [0.07, 6.99, 5.376], [4.477, 0.95, 7.267], [3.84, 10.75, 11.129], [10.462, 1.23, 8.382], [6.749, 8.543, 0.791], [10.093, 4.856, 4.145], [8.065, 2.714, 6.805], [3.845, 2.971, 2.286], [3.504, 10.252, 5.396], [9.012, 10.038, 9.468], [4.918, 8.444, 9.635], [9.212, 7.958, 7.075], [2.661, 10.267, 2.546], [7.591, 5.334, 7.82], [3.349, 2.834, 5.369], [1.807, 0.711, 6.735], [6.366, 0.475, 9.831], [10.408, 2.049, 11.32], [0.017, 6.27, 1.864]], "Zr": [[4.788, 7.329, 6.659], [7.106, 6.093, 3.849], [8.727, 11.13, 1.985], [4.266, 5.087, 9.217]]}}, "structure_relaxed_by_dft": {"cubic_cell_side_angstrom": 11.334, "positions_angstrom": {"La": [[7.124, 3.764, 1.038], [11.211, 4.826, 9.742]], "O": [[7.326, 9.977, 1.317], [2.719, 4.307, 5.677], [5.529, 8.089, 1.758], [2.026, 10.573, 6.085], [9.418, 10.058, 3.465], [3.797, 6.914, 3.496], [8.348, 6.723, 7.615], [2.927, 4.253, 1.869], [10.6, 7.82, 4.214], [3.45, 6.577, 0.977], [5.66, 3.881, 10.11], [10.754, 2.224, 9.66], [7.96, 7.42, 0.622], [9.807, 3.256, 4.213], [10.745, 7.466, 6.803], [7.57, 10.755, 9.65], [9.574, 3.384, 0.279], [3.185, 3.805, 8.164], [7.994, 4.451, 9.216], [0.883, 5.02, 7.735], [7.442, 3.97, 3.357], [2.068, 8.864, 3.009], [4.386, 6.955, 9.865], [5.254, 2.867, 1.572], [1.28, 6.497, 2.839], [2.688, 4.757, 10.536], [9.062, 9.04, 8.252], [1.383, 11.119, 1.96], [0.37, 0.988, 7.404], [9.288, 1.926, 7.503], [7.992, 7.849, 3.335], [6.058, 6.58, 5.353], [8.26, 4.322, 6.707], [5.785, 5.647, 2.217], [3.968, 2.916, 3.896], [2.971, 0.869, 7.88], [8.673, 8.683, 5.725], [5.51, 0.664, 8.49], [9.921, 6.58, 10.257], [6.186, 8.7, 10.629], [2.55, 0.413, 10.967], [3.446, 10.817, 3.867], [0.856, 5.558, 0.63], [3.808, 9.579, 10.028], [7.187, 1.894, 10.238], [3.309, 6.181, 7.424], [3.899, 8.707, 5.523], [2.109, 1.792, 5.561], [6.786, 2.647, 7.803], [11.309, 5.39, 5.09], [3.723, 10.164, 1.316], [8.855, 5.725, 4.669], [9.466, 9.222, 10.823], [5.297, 0.172, 11.006], [2.93, 1.72, 1.84], [0.592, 2.018, 0.599], [8.182, 1.566, 2.773], [9.701, 0.668, 0.461], [7.744, 2.106, 5.345], [10.544, 7.544, 1.27], [10.078, 11.189, 9.09], [5.372, 8.573, 8.086], [10.361, 5.225, 2.574], [4.555, 2.321, 6.375], [4.65, 11.089, 6.193], [5.989, 5.569, 7.885], [1.649, 7.355, 5.216]], "Si": [[2.509, 5.275, 0.703], [2.268, 7.438, 3.705], [6.889, 3.217, 9.308], [2.373, 4.815, 7.184], [9.16, 8.602, 4.158], [4.621, 6.781, 2.082], [1.803, 1.017, 0.961], [9.478, 7.655, 0.015], [8.285, 2.703, 3.931], [0.068, 6.997, 5.389], [4.487, 0.951, 7.276], [3.842, 10.756, 11.138], [10.46, 1.232, 8.381], [6.757, 8.545, 0.797], [10.102, 4.861, 4.156], [8.064, 2.716, 6.8], [3.835, 2.961, 2.289], [3.501, 10.258, 5.402], [9.018, 10.046, 9.484], [4.926, 8.443, 9.643], [9.213, 7.974, 7.081], [2.667, 10.277, 2.551], [7.592, 5.343, 7.813], [3.356, 2.836, 5.374], [1.808, 0.715, 6.749], [6.373, 0.476, 9.842], [10.402, 2.051, 11.323], [0.027, 6.281, 1.874]], "Zr": [[4.796, 7.33, 6.66], [7.123, 6.112, 3.841], [8.732, 11.14, 1.982], [4.268, 5.084, 9.225]]}}, "run_times": ["melt and quench on the learned potential PET-MAD-S 1.6 (with VASP's single points, to correct its pressure), 6 runs (101 to 102 atoms): 4,883 to 7,198 s each on 4 vCPUs (AMD EPYC).", "r²SCAN+rVV10 relaxation in VASP, 6 runs (101 to 102 atoms): 297 to 845 s each on 16 vCPUs (AMD EPYC, Intel Xeon).", "r²SCAN response to a field in VASP, 4 runs (101 atoms): 1,701 to 4,045 s each on 16 vCPUs (AMD EPYC, Intel Xeon).", "r²SCAN+rVV10 force constants in VASP, 4 runs (101 atoms): 535 to 880 s each on 16 vCPUs (AMD EPYC, Intel Xeon).", "r²SCAN+rVV10 elastic constants in VASP, 6 runs (101 to 102 atoms): 636 to 2,030 s each on 16 vCPUs (AMD EPYC, Intel Xeon).", "HSE06 levels in VASP, 4 runs (101 atoms): 167 to 270 s each on 16 vCPUs (AMD EPYC, Intel Xeon).", "r²SCAN optical spectrum in VASP, 4 runs (101 atoms): 544 to 1,082 s each on 16 vCPUs (AMD EPYC, Intel Xeon).", "r²SCAN response to a field in VASP (again, by damped steps, as the Born charges had missed their sum rule) (101 atoms): 1,112 s on 16 vCPUs (Intel Xeon)."]}